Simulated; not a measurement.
{"property": "core-level binding energies and their shifts (XPS)", "surface": "Si(100)-(2×1), with one OH and one H on each dimer, and every OH on the same side of the row", "species": "AlHMe2 (hydridodimethylaluminium), adsorbed whole. Its Al is bonded to 1 O of the surface.", "structure_from": "r²SCAN+rVV10 in our DFT code relaxed it, after a search with a learned potential. It's the lowest structure found in which the adsorbate stays whole, and its reactions, which may lead lower, weren't searched for. In that functional it lies at -1.45 eV from the clean slab and the free adsorbate.", "series": ["Core levels after adsorption of compounds of Al on Si(100)-(2×1), with one OH and one H on each dimer, and every OH on the same side of the row, changing the ligands", "Core levels after adsorption of AlHMe2 on Si(100), changing how the surface is ended"], "slab": "The slab was cut from the bulk crystal, with 7 atomic layers and an H-capped back. The lowest 2 layers and their H are held. The best arrangements from annealing with the learned potential PET-MAD-S were at most 0.01 eV lower in DFT. Here its cell has 56 Si, 31 H, 4 O, Al and 2 C in all, on 1.18 nm², which makes 0.85 of the added species per nm². The clean face is metastable, as a rearranged form of a slab of 84 atoms lies about 0.8 eV lower in r²SCAN+rVV10.", "definition": "A binding energy is the energy that takes one electron out of that atom's core shell, with the other electrons relaxed and the nuclei held, as in the main line of an X-ray photoelectron spectrum (XPS). It counts from the clean face's vacuum level, with the substrate's own lines held where they are on the clean face, as spectra are aligned in practice. A measured spectrum counts from the sample's Fermi level, and so lies several eV lower, so it's the distances between the lines here, the substrate's included, that compare with one. A shift is this line less the other, so that a positive one is a higher binding energy. Its initial-state part is the change in the depth of the shell's Kohn–Sham level without a hole, and its final-state part is the rest, which is negative where the hole is better screened. Satellites, multiplets and vibrations are left out.", "method": "Plane-wave PAW DFT in VASP 6.6.1, in r²SCAN, HSE06 and PBEsol, all on that one structure, with a cutoff of 450 eV, real-space projectors, Gaussian smearing of 0.05 eV, a shifted 2×2 mesh, and the Coulomb kernel cut off across the vacuum. The PAW files are Si_GW, H, O, Al_GW and C. Each energy is the difference of two self-consistent total energies, with and without the hole (ΔSCF). The hole is spherical and has no spin, and the rest of the core is frozen. The runs have no spin. The electron leaves the slab. Our own classical correction turns the thin slab, with a hole in every cell, into a thick solid with one hole. It treats the hole as a charge in a layered dielectric (after Komsa and Pasquarello, Phys. Rev. Lett. 110, 095505, 2013), whose permittivity is the slab's own answer to a field in r²SCAN. With a hole the bands' fillings are held, with few or no empty bands, so VASP's warnings of too few bands and of their order are expected. The energy is minimised until a step gains under 3 meV, or for at most 16 steps (twice, if those still gain over 30), in PBEsol from the ground state's orbitals, and then in each other functional from the last one's. That aims at the state which grows out of the ground state, though where the hole pulls an empty level down, electrons can drift into it. HSE06 took one point of that mesh, plus r²SCAN's change from there to the whole mesh. Charges are Bader's, from critic2, and count the hole's own. They're only a rough guide to a shift, since a hole makes its atom's basin swell, and the border between two atoms of one element moves easily. So a species' gain of Bader electrons overstates what the hole draws from the slab, most of all where its atom is bonded to the surface. A bond here is a distance within about 0.4 Å of the sum of two covalent radii.", "scale": "The calculation gives only differences, so each functional is made to match one measured line of each element, which no shift depends on: Al 2p3/2 at 72.7 eV from the Fermi level in aluminium (as given by Preobrajenski et al., 2021), with HSE06 made to match r²SCAN on AlCl3 gas instead; C 1s at 290.84 eV in CH4 gas (as given by Wang and Chong, 2025); O 1s at 539.9 eV in H2O gas (as given by Ozaki et al., 2016); Si 2p3/2 at 107.1 eV in SiH4 gas (our estimate from the 107.3 eV that Ozaki et al., 2016 give for Si 2p, which we take for the doublet's centre). ", "known_errors": "Our lab check was on bare and ended faces of Si, Ge, diamond and SiC, small organic molecules on Si and Ge, and bare III–V faces. r²SCAN missed 31 measured shifts between two lines of one element in one sample by 0.12 eV on average, or 25% of their mean size (HSE06 by 0.12 eV and PBEsol by 0.14 eV), and by 0.6 at most, and had the right sign in 24 of the 25 of 0.2 eV or more. It missed 6 distances between lines of unlike elements by 0.17 eV on average, or 0.06% (HSE06 by 0.16 eV and PBEsol by 0.24 eV), and by 0.3 at most. In a change of those from one species or surface to another it missed by 0.23 eV, or 25% of the changes' mean size. That met our own marks. It had no case like this one, with such a species on this sort of substrate, so these values' errors may be larger. The scale of Al is set in a metallic crystal, and carries over to other materials less well. On such scales r²SCAN's binding energies of gases were off from measurements by -0.1 to +0.1 eV for Sn, -1.2 to -0.3 eV for Ti, -1.1 to -0.3 eV for Cr, +0.3 to +0.4 eV for Fe and +0.2 to +0.9 eV for Co (at most 0.3%), and no other element was tested. A distance between such a line and another element's has that error too, and shifts between like compounds should be surer. On the molecules by which we chose the PAW files, r²SCAN's shifts differed on average from those of all-electron PySCF, whose whole core relaxes, by 0.15 eV for Al (6%; 6 molecules; 0.09 eV in the final-state part alone), 0.05 eV for C (1%; 10 molecules; 0.03 eV in the final-state part alone), 0.03 eV for O (2%; 8 molecules; 0.05 eV in the final-state part alone) and 0.18 eV for Si (7%; 6 molecules; 0.11 eV in the final-state part alone). In tests on a few insulators and semiconductors, a line moved by 0.03 eV on average and 0.16 at most with the holes twice as far apart, at the same coverage (21 holes, in PBEsol); by 0.03 eV on average and 0.10 at most with a thicker slab (9 holes, in PBEsol); by 0.01 eV on average and 0.08 at most with a finer k-mesh (15 holes, in PBEsol); by 0.03 eV on average and 0.13 at most with a cutoff of 600 eV and exact projectors (9 holes, in r²SCAN). No shift of a surface species from a free molecule was checked against measurements, and such a one also has the error of the face's vacuum level. The lines are for this coverage, and include the field of the species in the other cells. In three PBEsol tests outside metals, a quarter of the coverage moved a line by 0.14 to 0.37 eV, or 14 to 27% of the species' change to the vacuum level. A line also depends on its structure: bonds 0.02 Å shorter moved one molecule's Hf 4f by 0.22 eV.", "substrate": {"about": "Its own lines are of a hole on one atom near the clean slab's middle, which is only 6 Å under its outermost atoms, moved by their initial-state shifts to the mean of that element's atoms there.", "binding_energy_eV": {"Si 2p3/2": {"r²SCAN": 103.57, "HSE06": 103.68, "PBEsol": 103.71}}, "standard_deviation_of_those_atoms'_levels_in_r²SCAN_eV": {"Si": 0.15}, "electronic_permittivity_in_the_slab's_middle_in_r²SCAN": 11.2, "change_of_the_vacuum_level_from_the_clean_face's_in_r²SCAN_eV": 0.56}, "lines": [{"line": "Al 2p3/2", "atom": "Al1", "which_is": "Al in AlHMe2, bonded to H and 2 C, and to O of the surface", "atoms_like_it_with_itself": 1, "bond_lengths_ang": {"H": [1.64], "C": [1.96, 1.97], "surface O": [1.93]}, "height_over_the_clean_face's_outermost_heavy_atom_ang": 1.4, "binding_energy_eV": {"r²SCAN": 77.13, "HSE06": 77.06, "PBEsol": 77.04}, "shifts": [{"from": "free AlHMe2's Al bonded to H and 2 C", "eV": {"r²SCAN": -2.68, "HSE06": -2.69, "PBEsol": -2.74}, "initial-state_part_in_r²SCAN_eV": -1.0, "final-state_part_in_r²SCAN_eV": -1.68}], "in_r²SCAN": {"bader_charge_without_and_with_the_hole_e": [2.3, 2.37], "species'_gain_of_bader_electrons_with_the_hole": 0.17, "correction_for_the_hole's_images_already_included_eV": 3.11}}, {"line": "C 1s", "atom": "C2", "which_is": "C in AlHMe2, bonded to 3 H and Al", "atoms_like_it_with_itself": 2, "bond_lengths_ang": {"H": [1.09, 1.1, 1.1], "Al": [1.97]}, "height_over_the_clean_face's_outermost_heavy_atom_ang": 1.3, "binding_energy_eV": {"r²SCAN": 287.32, "HSE06": 287.35, "PBEsol": 287.39}, "shifts": [{"from": "free AlHMe2's C bonded to 3 H and Al", "eV": {"r²SCAN": -2.33, "HSE06": -2.32, "PBEsol": -2.36}, "initial-state_part_in_r²SCAN_eV": -0.86, "final-state_part_in_r²SCAN_eV": -1.47}], "in_r²SCAN": {"bader_charge_without_and_with_the_hole_e": [-0.65, -1.37], "species'_gain_of_bader_electrons_with_the_hole": 0.08, "correction_for_the_hole's_images_already_included_eV": 3.06}}, {"line": "O 1s", "atom": "O3", "which_is": "surface O bonded to H and Si, and to Al of the species", "atoms_like_it_with_itself": 1, "bond_lengths_ang": {"H": [0.98], "Si": [1.73], "species Al": [1.93]}, "hydrogen_bonds": ["donated to O, 2.02 Å from the H"], "height_over_the_clean_face's_outermost_heavy_atom_ang": 0.0, "binding_energy_eV": {"r²SCAN": 537.52, "HSE06": 537.48, "PBEsol": 537.43}, "in_r²SCAN": {"bader_charge_without_and_with_the_hole_e": [-1.56, null], "correction_for_the_hole's_images_already_included_eV": 2.73}}], "agreement_of_the_functionals": {"shifts_whose_sign_they_agree_on": 2, "shifts_whose_sign_they_disagree_on": 0, "their_mean_span": "0.05 eV, or 2% of the shifts' mean size"}, "clean_face's_top_atoms'_binding_energies_in_r²SCAN_eV": ["O bonded to H and Si, 0.0 Å deep: 536.60"], "structure": {"about": "In Å, with z along the outward normal. The atoms with lines are numbered, and the rest of the species and the slab's nearest atoms follow.", "cell_ang": [[10.872, 0.0, 0.0], [0.0, 10.872, 0.0], [0.0, 0.0, 25.0]], "atoms": ["Al1 0.00 0.00 0.00", "C2 -1.83 0.70 -0.17", "O3 0.99 0.77 -1.47", "H 0.06 -1.56 -0.52", "C 1.14 0.46 1.53", "H 0.73 0.08 2.47", "H 1.23 1.55 1.65", "H 2.15 0.06 1.43", "H -1.92 1.73 0.17", "H -2.18 0.67 -1.21", "H -2.55 0.11 0.41", "H 1.61 1.50 -1.27", "H -1.53 -2.11 -0.81", "Si 1.23 0.09 -3.04", "H -2.17 3.46 -1.56", "O -2.21 -2.49 -1.41", "H 5.92 0.68 -1.55", "O 3.08 2.86 -1.48", "Si -1.59 -2.72 -2.93", "Si 2.11 1.84 -4.32", "H 3.25 -1.97 -1.55", "H 0.52 -4.77 -1.56", "Si 2.89 -1.65 -2.96", "Si 7.39 2.00 -4.15", "Si -0.66 -0.86 -4.09", "Si 5.59 1.05 -2.96"]}, "run_times": ["the ground state of a slab in VASP, in PBEsol and then r²SCAN, with its answer to a field (94 atoms): 757 s on 16 vCPUs (AMD EPYC).", "the ground state of a slab in VASP, in PBEsol and then r²SCAN and then HSE06 (94 atoms): 1,319 s on 16 vCPUs (AMD EPYC).", "a core hole of a slab in VASP, in PBEsol and then r²SCAN, 3 runs (94 atoms): 208 to 328 s each on 16 vCPUs (AMD EPYC, Intel Xeon).", "a core hole of a slab in VASP, in PBEsol and then r²SCAN and then HSE06, 3 runs (94 atoms): 344 to 436 s each on 16 vCPUs (AMD EPYC)."]}